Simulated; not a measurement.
{"formula": "La2Pu2O7", "space_group": "Fd-3m", "property": "relaxed structure and formation energy", "method": {"name": "r²SCAN", "program": "dft", "known_error": "On compounds of Pa to Cm in our tests, with or without rVV10, it missed over 50 measured formation enthalpies by 0.07 to 0.08 eV per atom and 147 volumes by 2.2% on average."}, "notes": ["A learned potential took the relaxation's first steps, and DFT finished it. No distortion of lower symmetry was looked for, except any that an order of spins or orbitals brings, so the crystal may be unstable against one.", "The values with spin–orbit coupling rest on a further run, with no atom moved and the spins started along c. All the others leave it out. With Pa to Cm we haven't tested the coupling's effect on the formation energy against measurement, and it can differ much between functionals and between programs.", "The hull is built from a list of measured and predicted phases of these elements, in the same method. Most of those were relaxed by a learned potential and then loosely by DFT, which in a few left the potential's cell as it was.", "In our tests the cohesive energies of Th to Cm missed by up to 1 eV per atom.", "The density takes Pu's mass number as 244.", "A label such as O1 counts that element's sites, in the structure's order.", "Our list of phases has no other structure of this formula, so none was compared.", "A partly filled 5f shell has several states in r²SCAN, and a calculation can end in one that is up to 0.1 eV per atom above the lowest, with another gap and another ranking of the magnetic orders.", "The moments on plutonium are the spins alone, without the orbital moment, which opposes the spin and is usually as large or larger. The real moments on plutonium, and their order, may be quite different, or they may vanish.", "Plutonium has no stable isotope, so this crystal is radioactive.", "With spin–orbit coupling a gap in r²SCAN is usually too narrow, so it needn't be nearer the real one than the gap without.", "r²SCAN can choose the wrong magnetic order, or give one to a crystal that really has none."], "caution": "Some of these results are doubtful; see the notes after them.", "structure": {"origin_choice": 2, "cell": {"a": 11.136}, "sites": [["La", "16c", 0, 0, 0], ["Pu", "16d", 0.5, 0.5, 0.5], ["O", "8a", 0.125, 0.125, 0.125], ["O", "48f", 0.407, 0.125, 0.125]], "relaxed_in": "r²SCAN", "before_relaxation": {"source": "a calculated one from the Alexandria database", "space_group": "Fd-3m", "origin_choice": 2, "cell": {"a": 11.135}, "sites": [["La", "16c", 0, 0, 0], ["Pu", "16d", 0.5, 0.5, 0.5], ["O", "8a", 0.125, 0.125, 0.125], ["O", "48f", 0.4081, 0.125, 0.125]]}}, "values": {"formation_energy_eV_per_atom": -3.608, "energy_above_hull_meV_per_atom": 19, "cohesive_energy_eV_per_atom": 6.72, "band_gap_eV": 0.76, "gap_is_direct": true, "least_direct_gap_eV": 0.76, "density_g_per_cm3": 8.44, "volume_Å3_per_atom": 15.69, "magnetic_order": "ferromagnetic", "kind_of_order_is_decided_in_this_method": false, "net_moment_μB_per_formula_unit": 8.0, "formation_energy_with_spin_orbit_eV_per_atom": -3.637, "band_gap_with_spin_orbit_eV": 0.58, "dimensions_of_bonding": 3, "is_polar": false, "nearest_neighbours_Å": {"Pu–O": 2.22, "La–O": 2.41}, "neighbours": {"La": "8 O (2 at 2.41 and 6 at 2.63 Å) [distorted LaO₈ cube]", "Pu": "6 O at 2.22 Å [PuO₆ octahedron, angles 79 to 101°]", "O1": "4 La at 2.41 Å", "O2": "2 Pu at 2.22 Å (124° apart) and 2 La at 2.63 Å"}, "shortest_distances_of_other_pairs_Å": {"La–La": 3.94, "La–Pu": 3.94, "Pu–Pu": 3.94}, "lowest_mixture_of_other_formulas": [{"formula": "PuO2", "space_group": "Fm-3m", "share_of_atoms": 0.545, "formation_energy_eV_per_atom": -3.581, "structure_is_from": "the Materials Project"}, {"formula": "La2O3", "space_group": "P-3m1", "share_of_atoms": 0.455, "formation_energy_eV_per_atom": -3.683, "structure_is_from": "the Materials Project"}], "energy_above_that_mixture_meV_per_atom": 19}, "notes_on_the_results": {"notes": ["Through its 8 O, La shares edges with 6 La and 6 Pu. Through its 6 O, Pu shares edges with 6 La, and corners with 6 Pu (Pu–O–Pu 124°).", "The formation energy is relative to double hcp La, distorted δ-Pu (not its usual form, antiferromagnetic in r²SCAN, unlike the real metal) and O₂ molecules.", "The relaxed crystal is itself among the listed phases, one built by analogy.", "The magnetic order is undecided, since the lowest states are too close to rank with confidence.", "The gap depends on the order: in r²SCAN and on the same k-points, another state, with a net moment of 4.0 μB per formula unit, has a gap that is 0.21 eV wider.", "A distortion to a lower symmetry shifts atoms by up to 0.02 Å, which is averaged out in the structure that is given. Before that averaging, 3/4 of Pu has 6 O (4 at 2.21 and 2 at 2.24 Å) and 1/4 has 6 O at 2.23 Å.", "The band gap is direct, at Γ. Both edges of the gap belong to the majority spin. r²SCAN puts the filled 5f levels of plutonium too high and the empty ones too low, so the real gap may be much wider than r²SCAN's, as it was by 1.5 to 2 eV in our tests of three dioxides.", "A run with spin–orbit coupling can settle in several states, so it was started both afresh and from the saved density of a run without the coupling. The two ended 1 meV per Pu atom apart, which is too close to rank. The values with the coupling are those of the start from the density, and the fresh start had a gap of 0.49 eV. These starts can't rule out a still lower state. Each run that read the density was on the DFT code, and its time includes a repeat of the run that saved it."]}, "run_times": {"relaxation_and_ground_state": ["The learned potential PET-OMat, first guess at the structure, which DFT may not use (22 atoms): 9 s on 4 vCPUs (AMD EPYC).", "r²SCAN single point, 10 runs (spin-polarised): from 36 s (22 atoms, 3×3×3 k-mesh, light settings) to 9.1 min (44 atoms, 16 k-points, light settings) on 4 vCPUs (Intel Xeon), summing to 19 min.", "r²SCAN single point, 2 runs (spin-polarised): 48 s (22 atoms, 5×5×5 k-mesh) and 6.8 min (44 atoms, 16 k-points, light settings) on 16 vCPUs (Intel Xeon).", "r²SCAN relaxation, 4 runs (spin-polarised): from 66 s (22 atoms, 4×4×4 k-mesh, 5 steps) to 14 min (44 atoms, 36 k-points, 9 steps) on 16 vCPUs (Intel Xeon), summing to 22 min.", "r²SCAN single point with band energies, 3 runs (22 atoms, spin-polarised): from 52 s (50 k-points, bands at 14 k-points) to 66 s (5×5×5 k-mesh, bands at 3 k-points) on 16 vCPUs (Intel Xeon), summing to 3.0 min.", "r²SCAN+SOC single point with band energies, 4 runs (22 atoms, 50 k-points): from 9.8 min to 37 min (both of those: bands at 14 k-points) on 16 vCPUs (Intel Xeon), summing to 1.8 h.", "Together these used 39 vCPU-hours."]}}